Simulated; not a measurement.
{"fragment": "AlClF", "formula": "AlClF", "face": "IrAl(110)", "about": "Part of a network of reactions for the thermal atomic layer deposition of IrAl on itself. The slab was cut from the crystal at rev-vdW-DF2's lattice (a = 3.006 Å), and is 6.5 Å thick, with its lowest 50% of atoms held and Al and Ir outermost. In rev-vdW-DF2 it had the lowest surface energy, by only 1 to 3%, of 8 endings of 5 low-index faces that aren't polar, each in its smallest cell, at chemical potentials midway between those of the film's equilibria with its two neighbouring solids. In rev-vdW-DF2's tests of this slab with Cl, CO and an adatom, a finer k-mesh than the energies' moved an energy of adsorption by up to 0.04 eV (2.2%), a wider cell (where the site was the same) by 0.02 eV (1.0%), and more held layers by 0.08 eV (4.1%), where the percentages are of those energies' mean size.", "method": "Plane-wave PAW DFT. rev-vdW-DF2 made the structures and vibrations, from starts that learned potentials proposed, and r²SCAN+rVV10, optB88-vdW and RPBE are single points on those structures. optB88-vdW is close kin to rev-vdW-DF2, so their agreement shows little, and RPBE has no dispersion, so it binds large fragments too weakly. A star marks what is adsorbed. Each fragment is alone in its cell on a clean face, where a film that grows is crowded and rough. Energies are electronic, with no zero-point energy unless they say so. The slab is Al32Ir32, with its lowest 32 atoms held, in a cell of 1.02 nm² by 22.5 Å, with a dipole correction. Its k-mesh is 2×2 shifted for structures and 3×3 for energies, which are extrapolated from a Gaussian smearing of 0.2 eV. Each energy had a search for lower electronic states. rev-vdW-DF2's also tested for a magnet, and the other methods have spin only where it found one. Free molecules and solids were relaxed in rev-vdW-DF2 too, in cells and meshes of their own, and each method has one cutoff for them and the slab. Atoms count as bonded within 1.22 times the sum of their covalent radii plus 0.1 Å, and hollows of different stacking aren't told apart. Wavenumbers are with the slab held still, so by the reduced mass the stretch of a bond to one of its atoms is too low, by up to about half where that atom is much the lighter.", "search": "The learned potential PET-MAD relaxed 112 starts, which were made by docking it at random sites. It then tried 64 changes to the lowest. Another learned potential relaxed 144 more starts. DFT relaxed 5 of the proposed structures.", "known_errors": ["Against 9 binding energies of H, O and small molecules on Ru, Rh and Ir, derived from measurements, the mean absolute error was 0.33 eV (29% of the mean size) in rev-vdW-DF2, 0.49 (43%) in r²SCAN+rVV10, 0.33 (29%) in optB88-vdW and 0.29 (25%) in RPBE. In rev-vdW-DF2, all of them were too strong. RPBE's error is mostly that of NH₃ and two alkanes, which it binds too weakly or not at all. In rev-vdW-DF2, 7 differences between them of over 0.2 eV (0.61 on average) were 25% off, and 100% had the right sign. So rev-vdW-DF2 missed our pass mark (0.2 eV and 25%, with differences under 50% off and 85% right in sign). Trends between faces are barely tested. No measured case had a halogen, a precursor or a large ligand, or was on Mo or a compound.", "In all 26 whole reactions that were checked against tabulated enthalpies (of metal halides, carbonyls and RuO₄), all four methods put the way from the gaseous precursor to the film too far uphill, by a mean 1.6 to 1.9 eV a molecule (47% to 57% of the mean size). Their spread doesn't show this error, and how it's shared among the steps is unknown.", "A random 75 early fragments were searched again, about three times as hard and from another seed. In rev-vdW-DF2 that found a state over 0.1 eV lower (3% of a mean formation energy) in 6 of them, by at most 0.8 eV. The larger ones among them had had about 50 to 65 starts on PET-MAD, where later ones have 112."], "first_starts_that_became_something_else_on_PET-MAD": {"AlF* + Cl*": 8}, "formation_energy_eV": {"reaction": "Al(solid) + HCl(g) + HF(g) → AlClF* + H2(g)", "rev-vdW-DF2": -4.4, "r²SCAN+rVV10": -4.68, "optB88-vdW": -4.65, "RPBE": -3.78, "range": "0.90 eV, 21% of their mean size (0.28 eV without RPBE)", "signs": "agree"}, "in_rev-vdW-DF2": {"bonded": "Al to 2 Al and 2 Ir; F to 1 Al", "bonds_to_the_slab_Å": {"Al1–Ir(s)": [2.53, 2.53], "Al1–Al(s)": [2.71, 2.99], "F3–Al(s)": [1.92]}, "own_bonds_Å": {"Al1–Cl2": 2.1, "Al1–F3": 1.81}, "bader_charge_e": 0.42, "bader_charges_e": {"Al1": 2.18, "Cl2": -0.8, "F3": -0.95}, "work_function_eV": {"clean": 5.22, "with_it": 5.68}, "d_band_centre_of_the_bonded_atoms_when_clean_eV": -1.69, "largest_move_of_a_slab_atom_Å": 0.25, "poses_and_their_eV_above_it_on_the_structures_mesh": [["Al to 2 Al and 2 Ir; F to 1 Al", 0.0], ["Al to 2 Al and 2 Ir; Cl to 1 Al", 0.16], ["Al to 1 Ir; Cl to 1 Ir", 0.4]], "structure_Å": "Al1 0.00 0.00 1.85; Cl2 -0.83 0.59 3.69; F3 1.46 -1.04 2.10; Al(s) -1.87 1.32 -0.07; Al(s) 1.76 -1.24 0.21; Ir(s) 0.77 1.29 -0.18; Ir(s) -0.96 -1.16 -0.18"}, "run_times": ["a search for a fragment's poses with the learned potential PET-MAD (67 atoms): 245 s on 16 vCPUs (Intel Xeon).", "relaxations with a learned potential, and not DFT (67 atoms): 18 s on one shared H100.", "rev-vdW-DF2 relaxation of a slab, 6 runs (64 to 67 atoms): 18 to 65 s each on 16 vCPUs (AMD EPYC).", "rev-vdW-DF2 single point on a slab, with a search for lower electronic states, 3 runs (64 to 67 atoms): 18 to 173 s each on 16 vCPUs (AMD EPYC).", "r²SCAN+rVV10 single point on a slab, with a search for lower electronic states, 2 runs (64 to 67 atoms): 67 to 79 s each on 16 vCPUs (AMD EPYC).", "optB88-vdW single point on a slab, with a search for lower electronic states, 2 runs (64 to 67 atoms): 24 to 30 s each on 16 vCPUs (AMD EPYC).", "RPBE single point on a slab, with a search for lower electronic states, 2 runs (64 to 67 atoms): 18 to 20 s each on 16 vCPUs (AMD EPYC).", "rev-vdW-DF2 force constants of an adsorbate by finite differences in the DFT code (67 atoms): 231 s on 16 vCPUs (AMD EPYC)."]}